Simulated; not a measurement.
{"formula": "Ba2YTaO6", "space_group": "Fm-3m", "property": "the electronic and static permittivities, Born charges and optical vibrations at Γ", "method": {"name": "the dielectric response, starting from the crystal as relaxed in revPBE+D3", "program": "our DFT code", "run_in": "revPBE+D3", "as_run": ["Our DFT code calculated the response to a field and the vibrations at Γ by perturbation theory in revPBE+D3, for the relaxed crystal."], "by_quantity": ["birefringence: revPBE+D3, of the electrons alone, at long wavelengths; in size", "refractive index: revPBE+D3, of the electrons alone, at long wavelengths"], "in_general": "Perturbation theory gives the electronic permittivity and, except in most magnets, the Born charges. Where it can't take the ground state's functional, another stands in. Harmonic vibrations give the ions' part. Against measurements, r²SCAN's electronic permittivity was typically 5% off (HSE06's 2%), at worst 31% high or 66% low, and the top frequency 3%. Across 120 crystals, r²SCAN's static permittivity was typically 4% off below 20, and 21% above. Our DFT code gives the electrons' response and force constants. A repeat uses VASP. Our own scripts take slopes where runs give only forces or Berry phases, impose symmetry and sum rules, find the modes, and apply Gonze and Lee's formulas."}, "notes": ["Our DFT code calculated the response to a field and the vibrations at Γ by perturbation theory in revPBE+D3, for the relaxed crystal."], "caution": "Some of these results are doubtful; see the notes after them.", "values": {"electronic_permittivity": 4.58, "static_permittivity": null, "refractive_index": 2.139, "birefringence": 0, "lowest_optical_vibration_at_Γ_in_cm⁻¹": -95, "highest_vibration_at_Γ_without_the_longitudinal_shift_in_cm⁻¹": 811, "highest_vibration_at_Γ_with_the_longitudinal_shift_in_cm⁻¹": 811}, "structure": {"cell": {"a": 8.469}, "sites": [["Ba", "8c", 0.25, 0.25, 0.25], ["Y", "4a", 0, 0, 0], ["Ta", "4b", 0.5, 0.5, 0.5], ["O", "24e", 0.2636, 0, 0]], "relaxed_in": "revPBE+D3", "starting_structure": "a calculated one from the Materials Project"}, "notes_on_the_results": {"notes": ["Electronic permittivity ε∞, with the ions held: 4.58. Well below the gap and above the vibrations, the mean gives a refractive index of 2.139.", "Born charges in e, as means over directions: Ba +2.78, Y +4.73, Ta +6.64, O −2.82 (principal values −4.56, −1.95 and −1.95).", "The static permittivity is too unsure to count as a result. A vibration at Γ is imaginary, at 95i cm⁻¹, so in revPBE+D3 the crystal would distort, unless zero-point motion or heat holds it. The ions' response holds only at a minimum. Moving the atoms along the vibration at 95i cm⁻¹ would lower the space group to I4/m, R-3 or C2/m, or further, depending on how its components are combined. As calculated, the static permittivity would be 54.7.", "Optical vibrations at Γ, without the longitudinal shift, in cm⁻¹: 95i (×3), 82* (×3), 90 (×3), 175 (×3), 193* (×3), 256* (×3), 367 (×3), 530* (×3), 568 (×2), 811. Those marked * are infrared-active. The lowest one's kinetic energy is 100% O, and the highest one's 100% O. With the field that a long polar wave brings, the polar vibrations reach 688 cm⁻¹ at most, so the highest frequency is still the 811 of one that isn't polar."], "on_the_method": {"caveats": ["The static permittivity is too unsure to count as a result. A vibration at Γ is imaginary, at 95i cm⁻¹, so in revPBE+D3 the crystal would distort, unless zero-point motion or heat holds it."]}}, "run_times": {"this_calculation": ["Our DFT code, revPBE+D3 DFPT Γ-point phonons, permittivity and Born charges with their ground state (10 atoms, 4×4×4 k-mesh, 4×4×4 k-mesh for the density and further k-points of its own for the field's response): 33 s on 4 vCPUs (Intel Xeon)."]}}